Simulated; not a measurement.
{"series": "Capture at the levels of Hf_Mg in rock-salt MgO", "what_changes": "the charge", "about": "These values are gathered from the members' own records, and the series may have further members that aren't given here. A pair of members is compared in the methods that have both. The methods disagree on it if two put it in opposite orders, each by more than any stated margin, and it's otherwise too close to tell if one is within that margin. Signs are counted likewise. A percentage is null where the mean size is within the margin. Agreement between methods doesn't show that they're right.", "quantities": [{"quantity": "the level above the valence band, in eV", "methods_and_checks": ["DFT, in supercells of 120 to 224 sites, with the screened hybrid HSE06, r²SCAN with 1/ε∞ of exact exchange (DD-r²SCAN), the middle-range hybrid HISS and plain r²SCAN. Each has its own band edges and its own curves, along the line between the two charges' minima. A small v is a vacancy. HSE06's levels passed their lab check, missing 55 measured ones, mostly in Si, Ge and GaN, by 0.13 eV on average (10% of the gap), while HISS's and r²SCAN's failed it. HSE06's differences within a host missed by 0.14 eV, nearly their own mean size, its only three in oxides were about 0.4 eV too shallow, and no gate oxide or silicon nitride was checked."], "members": [{"member": "(+2/+1)", "HSE06": 5.56, "DD-r²SCAN": 6.63, "HISS": 6.19, "r²SCAN": 4.79}, {"member": "(+1/0)", "HSE06": 6.36, "DD-r²SCAN": 7.51, "HISS": 7.11, "r²SCAN": 5.52}], "agreement": {"margin": 0.03, "all methods": {"on_each_member's_sign": {"agree": 2, "disagree": 0}, "on_each_pair's_order": {"disagree": 0}}, "DD-r²SCAN against HSE06": {"on_each_member's_sign": {"agree": 2, "disagree": 0}, "on_each_pair's_order": {"disagree": 0}, "mean_difference": 1.11, "mean_absolute_difference_as_percent_of_the_mean_size": 18.6, "mean_absolute_difference_in_changes_between_members_as_percent_of_their_mean_size": 10.0}, "HISS against HSE06": {"on_each_member's_sign": {"agree": 2, "disagree": 0}, "on_each_pair's_order": {"disagree": 0}, "mean_difference": 0.69, "mean_absolute_difference_as_percent_of_the_mean_size": 11.6, "mean_absolute_difference_in_changes_between_members_as_percent_of_their_mean_size": 15.0}, "r²SCAN against HSE06": {"on_each_member's_sign": {"agree": 2, "disagree": 0}, "on_each_pair's_order": {"disagree": 0}, "mean_difference": -0.805, "mean_absolute_difference_as_percent_of_the_mean_size": 13.5, "mean_absolute_difference_in_changes_between_members_as_percent_of_their_mean_size": 8.8}}}, {"quantity": "the mean of the two charges' relaxation energies, in eV", "methods_and_checks": ["DFT, in supercells of 120 to 224 sites, with the screened hybrid HSE06, r²SCAN with 1/ε∞ of exact exchange (DD-r²SCAN), the middle-range hybrid HISS and plain r²SCAN. Each has its own band edges and its own curves, along the line between the two charges' minima. A small v is a vacancy. These missed their lab check: 20 in HSE06, mostly in GaN, were too large by 0.17 eV on average (53% of their mean), as an offset and not a factor, though changes within a host were good to 28%."], "members": [{"member": "(+2/+1)", "note": "HSE06's and r²SCAN's rest on an extended curve.", "HSE06": 1.3, "DD-r²SCAN": 1.37, "HISS": 1.36, "r²SCAN": 1.28}, {"member": "(+1/0)", "note": "HSE06's, HISS's and r²SCAN's rest on an extended curve.", "HSE06": 1.25, "DD-r²SCAN": 1.32, "HISS": 1.31, "r²SCAN": 1.19}], "agreement": {"margin": 0.03, "all methods": {"on_each_member's_sign": {"agree": 2, "disagree": 0}, "on_each_pair's_order": {"disagree": 0}}, "DD-r²SCAN against HSE06": {"on_each_member's_sign": {"agree": 2, "disagree": 0}, "on_each_pair's_order": {"disagree": 0}, "mean_difference": 0.07, "mean_absolute_difference_as_percent_of_the_mean_size": 5.5, "mean_absolute_difference_in_changes_between_members_as_percent_of_their_mean_size": 0.0}, "HISS against HSE06": {"on_each_member's_sign": {"agree": 2, "disagree": 0}, "on_each_pair's_order": {"disagree": 0}, "mean_difference": 0.06, "mean_absolute_difference_as_percent_of_the_mean_size": 4.7, "mean_absolute_difference_in_changes_between_members_as_percent_of_their_mean_size": 0.0}, "r²SCAN against HSE06": {"on_each_member's_sign": {"agree": 2, "disagree": 0}, "on_each_pair's_order": {"disagree": 0}, "mean_difference": -0.04, "mean_absolute_difference_as_percent_of_the_mean_size": 3.1, "mean_absolute_difference_in_changes_between_members_as_percent_of_their_mean_size": 80.0}}}, {"quantity": "the classical barrier to capturing an electron, in eV, where the level is in the gap and the curves give one under 2.5", "methods_and_checks": ["DFT, in supercells of 120 to 224 sites, with the screened hybrid HSE06, r²SCAN with 1/ε∞ of exact exchange (DD-r²SCAN), the middle-range hybrid HISS and plain r²SCAN. Each has its own band edges and its own curves, along the line between the two charges' minima. A small v is a vacancy. These missed their lab check: half of 16 in HSE06 were 0.12 to 2.3 eV where the measured activation energy is under 0.09, so a high one doesn't show that the real capture is slow."], "members": [{"member": "(+2/+1)", "note": "HSE06's, DD-r²SCAN's, HISS's and r²SCAN's rest on an extended curve.", "HSE06": 0.02, "DD-r²SCAN": 0.07, "HISS": 0.01, "r²SCAN": 0.03}, {"member": "(+1/0)", "note": "HSE06's, HISS's and r²SCAN's rest on an extended curve.", "DD-r²SCAN": 0.01, "HISS": 0.07}]}]}